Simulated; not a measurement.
{"formula": "SrAgIn3", "space_group": "I4mm", "property": "optical response and colour of a metal", "method": {"name": "r²SCAN", "program": "dft", "known_error": "In our tests on 21 metals, its reflectance near 633 nm missed the measured one by 4 percentage points in the median, but by 19 to 28 in copper, TiN and AuAl₂, and in an earlier test by 38 in VN."}, "notes": ["The spectrum is that of independent particles, without local fields or spin–orbit coupling. The free electrons' damping isn't calculated, but taken as 0.1 eV. The transitions between bands are smeared by 0.1 eV, and their lifetimes, which would smooth peaks and dips, are left out.", "A reflectance is a flat surface's at normal incidence, and the colour is that of its mirror reflection in daylight. They and ε are means over polarisations. The film is free-standing and has that mean ε, and the sunlight is AM1.5G. The sphere is far smaller than the wavelength, and a value for a range is a mean over photon energy. The dip is the lowest clear local minimum from 390 to 750 nm, and its place is only rough.", "r²SCAN puts the filled d bands of Ag too high, so any transitions from them begin too low, in a true metal by some tenths of an eV.", "The lowest plasmon is taken as the first energy at which ε₁ rises through zero with an ε₂ under 2, or under 5 if that zero is sharp. The strongest peak of energy loss can lie far higher. Over 8 eV ε₁ often grazes zero, so the plasmon can be many eV wide, and another zero could have counted. Its energy hasn't been tested against measurement."], "structure": {"cell": {"a": 4.628, "c": 12.48}, "sites": [["Sr", "2a", 0, 0, 0], ["Ag", "2a", 0, 0, 0.3928], ["In", "2a", 0, 0, 0.6101], ["In", "4b", 0, 0.5, 0.2613]], "relaxed_in": "r²SCAN", "starting_structure": "a calculated one from the Open Quantum Materials Database"}, "values": {"unscreened_plasma_energy_of_free_electrons_eV": 5.66, "least_unscreened_plasma_energy_over_polarisations_eV": 5.21, "polarisation_of_plasmon_and_onset": "across c", "lowest_plasmon_eV": 10.7, "interband_onset_eV": null, "reflectance_percent": {"450 nm": 60, "550 nm": 56, "633 nm": 61, "650 nm": 62}, "permittivity_at_633_nm": {"ε1": -5.6, "ε2": 17}, "dip_in_reflectance": {"wavelength_nm": 540, "reflectance_percent": 56}, "interband_ε2": {"0.5 eV": 22, "0.75 eV": 20, "1 eV": 20, "1.25 eV": 22, "1.5 eV": 33, "2 eV": 17, "3 eV": 14, "5 eV": 3.0}, "plasmonic_quality_−ε1/ε2_at_633_nm": 0.32, "colour_CIELAB": {"L*": 80, "a*": 4, "b*": -2, "C*": 4}, "sunlight_absorbed_by_an_opaque_piece_percent": 37, "daylight_through_a_10_nm_film_percent": 25, "width_of_hyperbolic_range_eV": 0.0, "absorption_of_a_small_sphere_in_water_um2_per_um3": {"400 to 700 nm": 14, "700 to 1350 nm": 5.8}, "mean_interband_ε2_from_800_to_2500_nm": 23}, "ground_state": {"method": "r²SCAN", "program": "dft", "energy_above_hull_meV_per_atom": 0, "magnetic_order": "none"}, "notes_on_the_results": {"notes": ["The free electrons' plasma energy is 5.66 eV (5.9 across c and 5.2 along c). The plasmon is given for light polarised across c, where the crystal conducts best. That polarisation's ε₁ first rises through zero at 1.22 eV, but with an ε₂ of 30 that is too damped to count as a plasmon. The lowest zero that is sharp, or has little loss, is the plasmon at 10.70 eV.", "Up to 8 eV, the mean ε₂ of the transitions between bands has a local peak of 33 at 1.5 eV. For light polarised across c, the ε₂ of the transitions between bands is already over 1 at 0.3 eV, the lowest energy that is looked at, so no onset is given. A clear window, in which it stays under 1 just above the plasmon, is looked for only where the plasmon lies under 5 eV.", "At 633 nm, by axis, ε is −12 + 17i across c and 7.4 + 19i along c. Depending on the polarisation, it reflects 68% across c and 48% along c, a contrast of 20 points.", "Between 0.5 and 5 eV, a small sphere of it in water absorbs with its most prominent peak at 1.34 eV, where its cross-section for each volume is 7.6 μm² per μm³ and ε is −3.0 + 9.5i for the polarisation that absorbs most. By 5 eV that cross-section has risen further, to 162. The sphere's plasmon needs ε₁ near −3.5 and a small ε₂.", "From 1.44 eV to 2.63 eV, ε₁ is negative for one polarisation and positive for another, and that is the widest of several such stretches. But to count as hyperbolic it has to be larger in size than ε₂ in both, and no such range is 0.05 eV wide. Within that stretch it comes nearest at 1.70 eV, where ε is −20 + 27i across c and 7.7 + 13i along c."]}, "run_times": {"this_property": ["r²SCAN single point with independent-particle optics (5 atoms, 512 k-points, 43 empty bands, k·p interpolation between the k-points): 6.7 min on 4 vCPUs (AMD EPYC)."]}}